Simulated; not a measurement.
{"formula": "La2AuP2O", "space_group": "C2/m", "property": "Bader charges", "method": {"name": "r²SCAN, with Bader's analysis of the density", "program": "our DFT code", "known_error": "In our tests on over 100 crystals, our DFT code's and VASP's mean charges of an element differed by 0.01 e in the median, and by about 0.3 e at most, in perchlorates, where our DFT code's match a calculation with all the electrons."}, "notes": ["Sites are numbered by element in the order of the structure's list, and are given only where an element's atoms differ by 0.05 e or more.", "A Bader charge is not an oxidation state: in a salt it's usually smaller, and in an alloy it also counts how the atoms share the space.", "Our own script averages the atoms' charges, and gives any maximum of the density on a bond between two like atoms of a non-metal or metalloid to those atoms.", "Electrons between the atoms, as in an electride, count as an atom's unless the density has a maximum there.", "The values leave out spin–orbit coupling."], "caution": "The crystal's structure or ground state is in some doubt; see the notes after the results.", "structure": {"cell": {"a": 15.455, "b": 4.282, "c": 10.1, "beta": 130.49}, "sites": [["La", "4i", 0.1323, 0, 0.4522], ["La", "4i", 0.1739, 0, 0.1147], ["Au", "4i", 0.4131, 0, 0.2024], ["P", "4i", 0.1456, 0, 0.7674], ["P", "4i", 0.4537, 0, 0.8585], ["O", "4i", 0.2767, 0, 0.4243]], "relaxed_in": "r²SCAN", "starting_structure": "a calculated one from the Materials Project"}, "values": {"mean_charges_e": {"La": 1.86, "Au": -0.51, "P": -0.93, "O": -1.35}, "charges_of_unlike_sites_e": {"La1": 1.96, "La2": 1.77, "P1": -0.97, "P2": -0.9}, "mean_basin_volumes_Å3": {"La": 20.3, "Au": 24.5, "P": 24.1, "O": 13.9}}, "ground_state": {"method": "r²SCAN", "program": "our DFT code", "energy_above_hull_meV_per_atom": 0, "magnetic_order": "none"}, "notes_on_the_results": {"notes": ["The remaining notes are on the crystal's structure and ground state.", "The ground state's bands, in r²SCAN, touch or overlap only slightly, and that functional can close a real gap."]}, "run_times": {"this_property": ["Our DFT code, r²SCAN single point with Bader charges (12 atoms, 375 k-points): 9 s on 16 vCPUs (AMD EPYC)."]}}